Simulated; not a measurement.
{"formula": "Tl2Cu3RuF12", "space_group": "C2/m", "property": "magnetic ground state among collinear orders", "method": {"name": "r²SCAN+U (U = 3 eV on Cu)", "program": "dft", "known_error": "It can choose the wrong order, or give one to a crystal that really has none, and on three antiferromagnets of divalent Cu in our tests, r²SCAN with a U made the strongest coupling 1.3 to 1.9 times the measured one. Its competing phases and elements may have used any of our builds. Put on one zero, their energies agreed within 0.13 meV per atom in nine of ten, but about one magnetic run in fifty ended in another state."}, "notes": ["The moments are spins alone, and a site's is that within a sphere whose radius is about 0.4 of its atom's shortest bond. That holds only a third to three quarters of a 4d or 5d ion's spin.", "A label such as Cu2 counts that element's sites, in the structure's order.", "The values with spin–orbit coupling rest on a further run, with no atom moved and the spins started along c. All the others leave it out.", "The magnetic orders were compared without spin–orbit coupling, which is strong on Ru, and can change which is lowest.", "Where Cu is beyond divalent, the gap and the moments can be false: r²SCAN with a U gave both to LaCuO₃, whose films are paramagnetic metals (Wang et al., arXiv:2504.07369, 2025)."], "caution": "Some of these results are doubtful; see the notes after them.", "structure": {"cell": {"a": 12.164, "b": 7.129, "c": 7.758, "beta": 122.16}, "sites": [["Tl", "4i", 0.3639, 0, 0.7013], ["Cu", "2a", 0, 0, 0], ["Cu", "4e", 0.25, 0.25, 0], ["Ru", "2c", 0, 0, 0.5], ["F", "4i", 0.0795, 0, 0.3396], ["F", "4i", 0.3167, 0, 0.0409], ["F", "8j", 0.1225, 0.1934, 0.6587], ["F", "8j", 0.1235, 0.194, 0.065]], "relaxed_in": "r²SCAN+U (U = 3 eV on Cu)", "starting_structure": "a calculated one from the Alexandria database"}, "values": {"magnetic_order": "ferrimagnetic", "kind_of_order_is_decided_in_this_method": false, "net_moment_μB_per_formula_unit": 3.0, "magnetisation_T": 0.12, "site_moments_μB": {"Cu2": 0.81, "Cu1": -0.8, "Ru": 1.19, "F1": 0.04, "F3": 0.06, "F2": 0.08}, "with_spin_orbit": {"sizes_of_spin_moments_μB": {"Cu": 0.8, "Ru": 1.18}, "net_spin_moment_μB_per_formula_unit": 2.99}, "without_it_on_the_same_k_points": {"sizes_of_spin_moments_μB": {"Cu": 0.8, "Ru": 1.19}, "net_spin_moment_μB_per_formula_unit": 3.0}, "list_of_orders": [{"order": "the ground state's order (spins opposed in 2/3 of the Cu–Cu pairs at 3.51 Å, 1/3 of the Cu–Ru pairs at 3.85 Å and 2/3 of the Cu–Cu pairs at 6.07 Å)", "energy_meV_per_magnetic_atom": -11.3}, {"order": "spins opposed in 2/3 of the Cu–Cu pairs at 3.51 Å, 1/3 of the Cu–Ru pairs at 3.85 Å and 1/3 of the Cu–Cu pairs at 6.07 Å", "energy_meV_per_magnetic_atom": -11.1}, {"order": "spins opposed in 2/3 of the Cu–Cu pairs at 3.51 Å, 2/3 of the Cu–Ru pairs at 3.85 Å and 2/3 of the Cu–Cu pairs at 6.07 Å", "energy_meV_per_magnetic_atom": -10.9}, {"order": "parallel spins", "energy_meV_per_magnetic_atom": 0}, {"order": "Cu opposed to Ru (spins opposed in none of the Cu–Cu pairs at 3.51 Å, all of the Cu–Ru pairs at 3.85 Å and none of the Cu–Cu pairs at 6.07 Å)", "energy_meV_per_magnetic_atom": 1.5}]}, "ground_state": {"method": "r²SCAN+U", "program": "dft", "energy_above_hull_meV_per_atom": 20}, "notes_on_the_results": {"notes": ["By their coarse meshes of k-points, the list's energies can be several meV off.", "The crystal's relaxation began in space group R-3m with 18 atoms in the primitive cell, and didn't keep that symmetry.", "The magnetic order is undecided, since the lowest states are too close to rank with confidence. One of them has a net moment of 1.0 μB per formula unit, and the values are for another. Spins are opposed in all of the Cu1–Cu2 pairs at 3.52 Å and in none of the Cu2–Cu2 pairs at 3.56 Å.", "This is the lowest state found from ten collinear starts. The list's distances and energies, per Cu or Ru atom, are from rougher runs with fewer k-points, on the structure relaxed from parallel spins. With the two compared states relaxed and with the full k-points, this state lies 14.7 meV per Cu or Ru atom below parallel spins. The list leaves out further states, from −10.5 up.", "The electrons with a U may settle in several states, and this is the lowest that a search found in this cell.", "The crystal has moments on Ru, which has no U, and in our tests on such compounds the gap in r²SCAN+U was typically a third of HSE06's."]}}